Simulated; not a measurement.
{"formula": "W2Te3Se", "space_group": "Pm", "property": "relaxed structure and formation energy", "method": {"name": "r²SCAN+rVV10", "program": "our DFT code", "known_error": "On layered crystals in our tests, it missed measured formation enthalpies by 0.08 eV per atom and volumes by 1.9% on average. Its competing phases and elements may have used any of our builds. Put on one zero, their energies agreed within 0.13 meV per atom in nine of ten, but about one magnetic run in fifty ended in another state."}, "notes": ["A learned potential took the relaxation's first steps, and DFT finished it. No distortion of lower symmetry was looked for, except any that an order of spins or orbitals brings, so the crystal may be unstable against one.", "The values with spin–orbit coupling rest on a further run, with no atom moved. All the others leave it out. In our tests on six compounds, our DFT code and VASP differed by 0.01 eV per atom on average in the coupling's effect on the formation energy.", "The hull is built from a list of measured and predicted phases of these elements, in the same method. Most of those were relaxed by a learned potential and then loosely by DFT, which in a few left the potential's cell as it was.", "In our tests the cohesive energies of 22 transition metals missed by 0.4 eV per atom on average, and a compound carries its elements' errors in proportion.", "The states at the Fermi level are averaged over about 0.1 eV.", "A label such as W1 counts that element's sites, in the structure's order.", "The formation energy is relative to bcc W, trigonal Te and trigonal Se."], "structure": {"cell": {"a": 6.258, "b": 3.432, "c": 7.124, "beta": 90.87}, "sites": [["W", "1a", 0, 0, 0], ["W", "1b", 0.3561, 0.5, 0.0277], ["Te", "1a", 0.2632, 0, 0.3058], ["Te", "1a", 0.6021, 0, 0.8011], ["Te", "1b", 0.752, 0.5, 0.2226], ["Se", "1b", 0.0899, 0.5, 0.7552]], "relaxed_in": "r²SCAN+rVV10", "before_relaxation": {"source": "a calculated one from the Open Quantum Materials Database", "space_group": "Pm", "cell": {"a": 6.299, "b": 3.44, "c": 7.351, "beta": 91.08}, "sites": [["W", "1a", 0, 0, 0], ["W", "1b", 0.3563, 0.5, 0.0281], ["Te", "1a", 0.2634, 0, 0.3002], ["Te", "1a", 0.6019, 0, 0.8074], ["Te", "1b", 0.7525, 0.5, 0.2173], ["Se", "1b", 0.0903, 0.5, 0.76]]}}, "values": {"formation_energy_eV_per_atom": -0.222, "energy_above_hull_meV_per_atom": 17, "cohesive_energy_eV_per_atom": 4.72, "band_gap_eV": 0.0, "states_at_fermi_level_per_eV_per_atom": 0.17, "unenhanced_sommerfeld_coefficient_mJ_per_K2_per_mol_of_atoms": 0.4, "density_g_per_cm3": 9.0, "volume_Å3_per_atom": 25.5, "magnetic_order": "none", "formation_energy_with_spin_orbit_eV_per_atom": -0.204, "band_gap_with_spin_orbit_eV": 0.0, "states_at_fermi_level_with_spin_orbit_per_eV_per_atom": 0.17, "dimensions_of_bonding": 2, "is_polar": true, "nearest_neighbours_Å": {"W–Se": 2.52, "W–Te": 2.69}, "neighbours": {"W1": "2 Se at 2.52 Å, 4 Te (1 at 2.71, 2 at 2.82 and 1 at 2.85 Å) and 4 W (2 at 2.82 and 2 at 3.43 Å) [WSe₂Te₄ octahedron, angles 75 to 115°]", "W2": "1 Se at 2.54 Å, 5 Te (2 at 2.69, 1 at 2.82 and 2 at 2.83 Å) and 4 W (2 at 2.82 and 2 at 3.43 Å) [WSeTe₅ octahedron, angles 75 to 115°]", "Te1": "3 W (2 at 2.69 and 1 at 2.71 Å)", "Te2": "3 W (2 at 2.83 and 1 at 2.85 Å)", "Te3": "3 W at 2.82 Å", "Se": "3 W (2 at 2.52 and 1 at 2.54 Å)"}, "lowest_mixture_of_other_formulas": [{"formula": "WTe2", "space_group": "Pmn2_1", "share_of_atoms": 0.75, "formation_energy_eV_per_atom": -0.115, "structure_is_from": "the Materials Project"}, {"formula": "WSe2", "space_group": "P6_3/mmc", "share_of_atoms": 0.25, "formation_energy_eV_per_atom": -0.614, "structure_is_from": "the Materials Project"}], "energy_above_that_mixture_meV_per_atom": 17}, "notes_on_the_results": {"notes": ["Through its 4 Te and 2 Se, W1 shares edges with 6 W. Through its 5 Te and 1 Se, W2 shares edges with 6 W.", "The strongest bonds, judged by their lengths, form layers, and the shortest contact between those is Te–Se at 3.80 Å.", "Learned potentials relaxed some other structures of this formula and put them higher, and DFT didn't calculate them, so one may still be lower. The nearest is in space group P3m1, and is estimated to lie about 50 meV per atom higher.", "The relaxed crystal is itself among the listed phases, one from OQMD.", "No lower state came from starting with parallel spins.", "It has no gap, as the valence and conduction bands overlap, by at least 0.28 eV.", "With spin–orbit coupling it has no gap, as the valence and conduction bands overlap by at least 0.26 eV. Without it there is none, as they overlap by at least 0.28 eV. The two overlaps come from different k-points, so a change in them needn't all be the coupling's."]}, "run_times": {"relaxation_and_ground_state": ["The learned potential PET-MAD, first guess at the structure, which DFT may not use (6 atoms): 13 s on 4 vCPUs (AMD EPYC).", "Our DFT code, r²SCAN+rVV10 single point, 2 runs (6 atoms): 14 s (60 k-points, spin-polarised) and 17 s (216 k-points, light settings) on 4 vCPUs (AMD EPYC).", "Our DFT code, r²SCAN+rVV10 single point, 2 runs (6 atoms, 216 k-points, spin-polarised, light settings): 8 s each on 16 vCPUs (AMD EPYC).", "Our DFT code, r²SCAN+rVV10 relaxation, 2 runs (6 atoms): 23 s (240 k-points, 8 steps) and 35 s (576 k-points, 7 steps) on 16 vCPUs (AMD EPYC).", "Our DFT code, r²SCAN+rVV10 single point with band energies, 2 runs (6 atoms, 288 k-points): 20 s (bands at 395 k-points) and 34 s (bands at 1,321 k-points) on 16 vCPUs (AMD EPYC).", "Our DFT code, r²SCAN+rVV10 single point with band energies, 2 runs (6 atoms, 288 k-points): 24 s (bands at 30 k-points) and 28 s (bands at 35 k-points) on 4 vCPUs (AMD EPYC).", "Our DFT code, r²SCAN+rVV10 single point with density of states (6 atoms, 120 k-points, 960-point k-mesh for the density of states): 14 s on 16 vCPUs (AMD EPYC).", "Our DFT code, r²SCAN+rVV10+SOC single point with density of states (6 atoms, 120 k-points, 960-point k-mesh for the density of states): 40 s on 16 vCPUs (AMD EPYC).", "Our DFT code, r²SCAN+rVV10+SOC single point with band energies (6 atoms, 120 k-points, bands at 15 k-points): 19 s on 16 vCPUs (AMD EPYC).", "Together these used 60 vCPU-minutes."]}}